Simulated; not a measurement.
{"material": "perovskite LaScO₃, as a (001) film at +2% biaxial strain", "wanted": "its permittivity, soft modes and gap, as a capacitor's dielectric", "series": ["perovskite LaMO₃, as a (001) film at +2% biaxial strain: M changes", "perovskite LaScO₃, as a (001) film under biaxial strain: the strain changes", "perovskite LaScO₃, as a (hkl) film at +2% biaxial strain: the film's plane changes", "perovskite AScO₃, as a (001) film at +2% biaxial strain: A changes"], "method": "Plane-wave PAW DFT in VASP 6.6.1 (a patched build, r10), at 0 K and without spin, in a neutral periodic cell, La₄Sc₄O₁₂. It has a cutoff of 600 eV, mostly the GW potentials, a correction for Pulay stress, and 16 k-points, moved a quarter of a step off Γ. The learned potential PET-MAD searched for distortions from 34 shaken starts, in 2 orientations, and PBEsol relaxed its lowest 2 minima and went on from the lowest. Each functional relaxed the atoms and the lattice itself, and went on downhill wherever a vibration at Γ was unstable, alone or with a strain, whose stiffness was taken from the learned potential. So only distortions with this cell's period were tried. The film is a bulk cell with no surfaces, which can stretch and shear out of its plane. Its strain is counted from the stress-free cell's lattice in the same functional, made cubic at its own volume, and is positive in tension. Force constants are by central differences: along all 57 directions in PBEsol, and along the soft and polar ones (9 in r²SCAN+rVV10 and 9 in the LDA) in the others, with PBEsol's between the rest. Optical permittivities and Born charges are by perturbation theory, which VASP doesn't have for meta-GGAs. So each permittivity that is labelled r²SCAN+rVV10 has that functional's structure and forces, but PBEsol's optical part and Born charges on that structure. For fields of 1 MV/cm, the atoms are relaxed at fixed strain under the field's forces on their zero-field Born charges, with the symmetry that the field leaves. Gaps are on a finer mesh through Γ. A hybrid's is for the r²SCAN+rVV10 structure, as PBEsol's gap there plus the hybrid's change from it on a coarse mesh. The dielectric-dependent hybrid is PBE0 with its share of exact exchange set to 1 over PBEsol's mean optical permittivity there.", "definitions": "Permittivities are relative and at fixed strain, for one domain with classical ions at 0 K, and have no part from moving walls, hopping defects or carriers. a, b and c are the conventional axes of the ideal perovskite structure, as this cell deforms them. Where it shears them, values along a, b and c are along the three perpendicular directions that lie nearest to them. A mean is a third of the trace. A numerical range is for every force constant being 0.1 eV/Å² stiffer or softer, and a permittivity is given as over a value where a direction that carries a dipole is too flat to resolve. The permittivity between two fields is the change in electric displacement over the change in field, each applied to the relaxed cell. An axis's soft mode is the lowest transverse vibration that gives at least a tenth of the ions' permittivity along it, or else the one that gives most. Where several give about a tenth, a slight change in the forces can change which that is. Even with no strain, a film's plane can split equal vibrations, and so their share. A negative frequency is an imaginary one. A polar distortion is one that allows a polarisation which the ions on their ideal sites wouldn't, and may be only a dopant's off-centring. Shifts are from the nearest ideal sites, less the anions' mean shift. Their polarisation has no part from the electrons, and includes that of the atoms that move around a dopant or vacancy, which isn't ferroelectricity. Space groups hold within 0.012 Å, and coordinations are Hoppe's effective ones. A cell's framework is the bonds of the cations on Sc's sites, up to 1.3 times each one's mean length. The cell counts as its phase while it keeps most of the ideal framework's bonds, gains few others, and keeps roughly its shape, so it may be tilted, distorted, or rebuilt around a dopant.", "known_errors": ["Against measurements, where the first method is judged by marks that were set beforehand. In these checks alone, a cell with any polar distortion counts as having a 1/ε of 0, since none of the measured crystals is ferroelectric.", "1/ε of zirconates, hafnates, scandates and like perovskites at room temperature, in r²SCAN+rVV10, PBEsol and the LDA: 22 values are off by a mean 10%, 13% and 11%, or with signs −2.5%, −8% and −2.3% (mark 20%). That passes.", "1/ε between undoped oxides or their axes, in r²SCAN+rVV10, PBEsol and the LDA: 20 changes are off by 23%, 24% and 26% of their mean size (mark 50%); the sign is right in 20, 20 and 20 of 20 (mark 80%). That passes. Scored again afterwards, with each polar cell's own permittivity: 20 changes are off by 24%, 26% and 26% of their mean size; the sign is right in 20, 19 and 20 of 20.", "Anatase's soft mode under strain, with no measurement on strained rutile, in r²SCAN+rVV10, PBEsol and the LDA: 3 changes are off by 113%, 121% and 62% of their mean size (mark 50%); the sign is right in 3, 3 and 3 of 3 (mark 100%). That misses.", "The permittivity in a field has no check against measurements for such oxides.", "Undoped oxides' soft modes at room temperature, in r²SCAN+rVV10, PBEsol and the LDA: 11 values are off by a mean 17%, 27% and 15%, or with signs −14%, −27% and −9% (mark 15%). That misses.", "Lattice constants from rutile to RuO₂, IrO₂ and SnO₂, in r²SCAN+rVV10, PBEsol and the LDA: 6 changes are off by 10%, 17% and 16% of their mean size (mark 20%); the sign is right in 6, 6 and 6 of 6 (mark 100%). That passes.", "Undoped oxides' lattice constants at room temperature, in r²SCAN+rVV10, PBEsol and the LDA: 12 values are off by a mean 0.2%, 0.3% and 1.2%, or with signs −0.2%, −0.3% and −1.2% (mark 0.5%). That passes.", "Undoped oxides' optical permittivity, which for the first method is PBEsol's on its structure, in r²SCAN+rVV10, PBEsol and the LDA: 7 values are off by a mean 15%, 16% and 15%, or with signs 15%, 16% and 15% (mark 10%). That misses.", "Undoped oxides' gaps, mostly optical ones, in HSE06, the dielectric-dependent hybrid, r²SCAN+rVV10, PBEsol and the LDA: 18 values are off by a mean 8%, 6%, 29%, 42% and 40%, or with signs −2.6%, 3.0%, −29%, −42% and −40% (mark 10%); 11 changes are off by 38%, 20%, 38%, 48% and 43% of their mean size (mark 50%); the sign is right in 10, 11, 10, 9 and 10 of 11 (mark 80%). That passes.", "A ferroelectric cell's permittivity is that of one frozen domain. So a dopant or strain that makes it more polar can lower it here, and yet raise it at room temperature, by bringing the Curie point nearer. No such permittivity has a check against measurements.", "A finer k-mesh moved a soft mode's force constant by up to 0.1 eV/Å² in rutile, anatase and SrTiO₃, which is about 3% of a permittivity of 100, and 30% of one of 1,000. Equivalent axes can differ by as much. Four cases were repeated whole on finer meshes, which moved their gaps by under 1%.", "In the first 63 repeats in Quantum ESPRESSO, with other potentials, PBEsol's 1/ε differed by a median 3%. Soft crystals differed more: KTaO₃'s permittivity was about 330 here and 2,500 there, and BaO's 109 and 75.", "The learned potential slightly favours polar forms. Of the first 135 cells that were searched again from another seed, two ended lower, by 1 and 4 meV per formula unit. "], "static_permittivity_normal_to_the_film": {"r²SCAN+rVV10": 28.4, "PBEsol": 29.4, "LDA": 28.0}, "static_permittivity_along_a_b_c": {"r²SCAN+rVV10": [36.3, 36.2, 28.3], "PBEsol": [38.4, 39.6, 29.4], "LDA": [35.9, 37.4, 28.0]}, "mean_static_permittivity": {"r²SCAN+rVV10": 33.6, "PBEsol": 35.8, "LDA": 33.8}, "optical_permittivity_along_a_b_c": {"PBEsol on the r²SCAN+rVV10 structure": [5.12, 4.97, 5.12], "PBEsol": [5.11, 4.94, 5.12], "LDA": [5.14, 4.97, 5.14]}, "normal to the film": {"static_permittivity's_numerical_range": {"r²SCAN+rVV10": [27.9, 28.9], "PBEsol": [28.9, 30.0], "LDA": [27.6, 28.5]}, "permittivity_between_fields_of_±1_MV_per_cm": {"r²SCAN+rVV10": 28.2, "PBEsol": 29.7, "LDA": 28.1}, "polarisation_gained_in_each_field_uC_per_cm2": {"r²SCAN+rVV10": [2.41, 2.41], "PBEsol": [2.54, 2.54], "LDA": [2.4, 2.4]}, "energy_stored_in_each_field_J_per_cm3": {"r²SCAN+rVV10": [1.2, 1.2], "PBEsol": [1.27, 1.27], "LDA": [1.2, 1.2]}}, "soft_mode_along_a_b_c_per_cm": {"r²SCAN+rVV10": [151, 128, 151], "PBEsol": [147, 122, 147], "LDA": [151, 128, 151]}, "its_share_of_the_ions'_permittivity": {"r²SCAN+rVV10": [0.43, 0.57, 0.16], "PBEsol": [0.4, 0.57, 0.19], "LDA": [0.38, 0.57, 0.23]}, "the_cell's_lowest_and_highest_optical_vibration_per_cm": {"PBEsol": [88, 642]}, "gap_eV": {"r²SCAN+rVV10": 4.46, "PBEsol": 3.9, "LDA": 3.86, "HSE06": 5.82, "dielectric-dependent hybrid": 6.01}, "dielectric-dependent_hybrid's_share_of_exact_exchange": 0.197, "space_group": {"r²SCAN+rVV10": "P2_1/m", "PBEsol": "P2_1/m", "LDA": "P2_1/m"}, "a_b_c_A": {"r²SCAN+rVV10": [4.122, 4.122, 3.985], "PBEsol": [4.108, 4.108, 3.97], "LDA": [4.073, 4.073, 3.937]}, "angles_deg": {"r²SCAN+rVV10": [90.0, 88.7, 90.0], "PBEsol": [90.0, 88.6, 90.0], "LDA": [90.0, 88.7, 90.0]}, "volume_per_formula_unit_A3": {"r²SCAN+rVV10": 67.7, "PBEsol": 66.97, "LDA": 65.29}, "mean_polar_shift_of_Sc_along_a_b_c_A": {"r²SCAN+rVV10": [0.0, 0.0, 0.0], "PBEsol": [0.0, 0.0, 0.0], "LDA": [0.0, 0.0, 0.0]}, "mean_angle_at_the_anions_that_join_octahedra_deg": {"r²SCAN+rVV10": 148.3, "PBEsol": 147.6, "LDA": 148.0}, "as_a_film": {"normal_along_a_b_c": [-0.01, 0.0, 1.0], "mean_stress_in_the_plane_GPa": {"r²SCAN+rVV10": 5.8, "PBEsol": 5.5, "LDA": 6.0}, "energy_over_the_stress-free_cell_meV_per_formula_unit": {"r²SCAN+rVV10": 49.4, "PBEsol": 47.5, "LDA": 51.6}}, "what_explains_them_in_r²SCAN+rVV10": {"by_element": {"La": {"mean_bond_A": 2.526, "shortest_bond_A": 2.386, "coordination": 6.4, "largest_shift_A": 0.27, "mean_PBEsol_born_charge_along_a_b_c_e": [4.32, 3.94, 4.27]}, "Sc": {"mean_bond_A": 2.116, "shortest_bond_A": 2.071, "coordination": 6.0, "largest_shift_A": 0.0, "mean_PBEsol_born_charge_along_a_b_c_e": [3.99, 4.0, 4.17]}, "O": {"largest_shift_A": 0.59, "mean_PBEsol_born_charge_along_a_b_c_e": [-2.77, -2.64, -2.81]}}, "framework's_bonds": {"ideal": 24, "lost": 0, "new": 0}, "valence_edge": {"over_the_mean_potential_at_the_oxygen_cores_eV": 121.55, "elements'_shares": {"O": 0.95}}, "conduction_edge": {"over_the_mean_potential_at_the_oxygen_cores_eV": 126.0, "elements'_shares": {"Sc": 0.59, "La": 0.37}}}, "changes": {"from": "perovskite LaScO₃, as a (001) film at 0% biaxial strain", "1000 over the static permittivity normal to the film": {"r²SCAN+rVV10": 1.5, "PBEsol": 1.8, "LDA": 1.7, "methods_agree_on_the_sign": "yes"}, "1000 over the mean static permittivity": {"r²SCAN+rVV10": -3.9, "PBEsol": -3.7, "LDA": -3.8, "methods_agree_on_the_sign": "yes"}, "the permittivity between fields of ±1 MV/cm normal to the film": {"r²SCAN+rVV10": -1.3, "PBEsol": -1.5, "LDA": -1.4, "methods_agree_on_the_sign": "yes"}, "the gap, in eV": {"r²SCAN+rVV10": -0.05, "PBEsol": -0.03, "LDA": -0.03, "HSE06": -0.05, "dielectric-dependent hybrid": -0.06, "methods_agree_on_the_sign": "yes"}}, "r²SCAN+rVV10_structure": {"cell_A": [[4.21, 0.0, 3.984], [-4.034, 0.0, 3.984], [0.0, -8.245, 0.0]], "fractional_positions": {"La": "0.0420 0.0147 0.5000; 0.9580 0.9853 0.0000; 0.5445 0.4900 0.5000; 0.4555 0.5100 0.0000", "Sc": "0.0000 0.5000 0.7500; 0.0000 0.5000 0.2500; 0.5000 0.0000 0.7500; 0.5000 0.0000 0.2500", "O": "0.9695 0.5980 0.5000; 0.0305 0.4020 0.0000; 0.2953 0.2954 0.6985; 0.4659 0.9024 0.5000; 0.2953 0.2954 0.3015; 0.5341 0.0976 0.0000; 0.2041 0.7961 0.8050; 0.2041 0.7961 0.1950; 0.7959 0.2039 0.6950; 0.7047 0.7046 0.8015; 0.7959 0.2039 0.3050; 0.7047 0.7046 0.1985"}}, "run_times": ["a search with the learned potential PET-MAD, 2 runs (20 atoms): 63 to 70 s each on 16 vCPUs (AMD EPYC).", "PBEsol relaxation in VASP, 5 runs (20 atoms): 200 to 726 s each on 16 vCPUs (AMD EPYC).", "PBEsol forces on displaced atoms in VASP, 5 runs (20 atoms): 662 to 1,137 s each on 16 vCPUs (AMD EPYC).", "r²SCAN+rVV10 relaxation in VASP, 2 runs (20 atoms): 643 to 815 s each on 16 vCPUs (AMD EPYC, Intel Xeon).", "PBEsol permittivity and Born charges by perturbation theory in VASP, 3 runs (20 atoms): 928 to 2,696 s each on 16 vCPUs (AMD EPYC).", "r²SCAN+rVV10 forces on displaced atoms in VASP, 5 runs (20 atoms): 672 to 1,531 s each on 16 vCPUs (AMD EPYC, Intel Xeon).", "r²SCAN+rVV10 relaxation under constant forces in VASP (20 atoms): 892 s on 16 vCPUs (Intel Xeon).", "r²SCAN+rVV10 levels on a fine mesh in VASP (20 atoms): 591 s on 16 vCPUs (AMD EPYC).", "PBEsol relaxation under constant forces in VASP (20 atoms): 185 s on 16 vCPUs (Intel Xeon).", "PBEsol levels on a fine mesh in VASP, 3 runs (20 atoms): 169 to 309 s each on 16 vCPUs (AMD EPYC).", "LDA relaxation in VASP, 2 runs (20 atoms): 294 to 357 s each on 16 vCPUs (AMD EPYC).", "LDA forces on displaced atoms in VASP, 2 runs (20 atoms): 513 to 1,070 s each on 16 vCPUs (AMD EPYC).", "LDA permittivity and Born charges by perturbation theory in VASP (20 atoms): 2,311 s on 16 vCPUs (AMD EPYC).", "LDA relaxation under constant forces in VASP (20 atoms): 247 s on 16 vCPUs (AMD EPYC).", "LDA levels on a fine mesh in VASP (20 atoms): 327 s on 16 vCPUs (AMD EPYC).", "HSE06 single point in VASP, 2 runs (20 atoms): 379 to 384 s each on 32 vCPUs (AMD EPYC, Intel Xeon).", "dielectric-dependent hybrid single point in VASP (20 atoms): 455 s on 32 vCPUs (AMD EPYC)."]}